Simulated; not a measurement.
{"formula": "LaTa2O5N", "space_group": "P1", "property": "Bader charges", "method": {"name": "r²SCAN, with Bader's analysis of the density", "program": "our DFT code", "known_error": "In our tests on over 100 crystals, our DFT code's and VASP's mean charges of an element differed by 0.01 e in the median, and by about 0.3 e at most, in perchlorates, where our DFT code's match a calculation with all the electrons."}, "notes": ["Sites are numbered by element in the order of the structure's list, and are given only where an element's atoms differ by 0.05 e or more.", "A Bader charge is not an oxidation state: in a salt it's usually smaller, and in an alloy it also counts how the atoms share the space.", "Our own script averages the atoms' charges, and gives any maximum of the density on a bond between two like atoms of a non-metal or metalloid to those atoms.", "The values leave out spin–orbit coupling.", "The remaining notes are on the crystal's structure and ground state.", "The gap in r²SCAN is typically 20 to 30% too narrow, by our tests."], "caution": "The crystal's structure or ground state is in some doubt; see the notes after the results.", "values": {"mean_charges_e": {"La": 2.2, "Ta": 2.92, "O": -1.3, "N": -1.53}, "charges_of_unlike_sites_e": {"La1": 2.23, "La2": 2.21, "La3": 2.2, "La4": 2.18, "Ta1": 2.95, "Ta2": 2.91, "Ta3": 2.9, "Ta4": 2.86, "Ta5": 3.02, "Ta6": 3.02, "Ta7": 2.88, "Ta8": 2.82, "O1": -1.28, "O2": -1.29, "O3": -1.31, "O4": -1.32, "O5": -1.31, "O6": -1.33, "O7": -1.34, "O8": -1.28, "O9": -1.28, "O10": -1.28, "O11": -1.27, "O12": -1.27, "O13": -1.31, "O14": -1.32, "O15": -1.31, "O16": -1.33, "O17": -1.33, "O18": -1.31, "O19": -1.29, "O20": -1.29}, "mean_basin_volumes_Å3": {"La": 18.0, "Ta": 9.4, "O": 13.2, "N": 15.1}}, "structure": {"cell": {"a": 5.506, "b": 7.677, "c": 11.165, "alpha": 89.94, "beta": 89.67, "gamma": 89.98}, "sites": [["La", "1a", 0, 0, 0], ["La", "1a", 0.0871, 0.5043, 0.9216], ["La", "1a", 0.4954, 0.5048, 0.4315], ["La", "1a", 0.5944, 0.9994, 0.4998], ["Ta", "1a", 0.0075, 0.7513, 0.3214], ["Ta", "1a", 0.0109, 0.258, 0.3213], ["Ta", "1a", 0.0794, 0.2445, 0.6083], ["Ta", "1a", 0.0921, 0.7549, 0.6114], ["Ta", "1a", 0.5041, 0.2547, 0.1087], ["Ta", "1a", 0.5056, 0.7458, 0.1071], ["Ta", "1a", 0.5787, 0.261, 0.8189], ["Ta", "1a", 0.5798, 0.7597, 0.8117], ["O", "1a", 0.1771, 0.1939, 0.1723], ["O", "1a", 0.1776, 0.8101, 0.1719], ["O", "1a", 0.185, 0.5013, 0.5831], ["O", "1a", 0.2715, 0.2163, 0.4378], ["O", "1a", 0.2727, 0.7891, 0.4341], ["O", "1a", 0.3177, 0.2153, 0.9412], ["O", "1a", 0.3213, 0.7881, 0.9414], ["O", "1a", 0.3977, 0.5009, 0.0881], ["O", "1a", 0.4153, 0.1995, 0.6725], ["O", "1a", 0.5856, 0.0021, 0.1088], ["O", "1a", 0.6681, 0.6995, 0.2529], ["O", "1a", 0.6699, 0.3033, 0.2527], ["O", "1a", 0.6975, 0.0009, 0.8476], ["O", "1a", 0.7704, 0.2855, 0.9924], ["O", "1a", 0.7786, 0.7166, 0.9983], ["O", "1a", 0.8183, 0.288, 0.4862], ["O", "1a", 0.822, 0.7164, 0.4825], ["O", "1a", 0.8927, 0.0019, 0.3352], ["O", "1a", 0.9183, 0.3049, 0.7566], ["O", "1a", 0.9201, 0.6978, 0.7576], ["N", "1a", 0.0901, 0.5016, 0.3124], ["N", "1a", 0.4201, 0.8059, 0.6682], ["N", "1a", 0.5052, 0.5012, 0.8223], ["N", "1a", 0.9943, 0.0029, 0.6085]], "relaxed_in": "r²SCAN", "starting_structure": "a calculated one from the Materials Project"}, "ground_state": {"method": "r²SCAN", "program": "our DFT code", "energy_above_hull_meV_per_atom": 37, "magnetic_order": "none"}, "notes_on_the_results": {"notes": ["The remaining notes are on the crystal's structure and ground state.", "Another structure of this formula, one from the Materials Project in space group P2_1, lies 11 meV per atom below the crystal."]}, "run_times": {"this_property": ["Our DFT code, r²SCAN single point with Bader charges (36 atoms, 84 k-points): 63 s on 16 vCPUs (Intel Xeon)."]}}